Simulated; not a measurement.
{"formula": "YW2Si2", "space_group": "I4/mmm", "property": "optical response and colour of a metal", "method": {"name": "r²SCAN", "program": "dft", "known_error": "In our tests on 21 metals, its reflectance near 633 nm missed the measured one by 4 percentage points in the median, but by 19 to 28 in copper, TiN and AuAl₂, and in an earlier test by 38 in VN."}, "notes": ["The spectrum is that of independent particles, without local fields or spin–orbit coupling. The free electrons' damping isn't calculated, but taken as 0.1 eV. The transitions between bands are smeared by 0.1 eV, and their lifetimes, which would smooth peaks and dips, are left out.", "A reflectance is a flat surface's at normal incidence, and the colour is that of its mirror reflection in daylight. They and ε are means over polarisations. The film is free-standing and has that mean ε, and the sunlight is AM1.5G. The sphere is far smaller than the wavelength, and a value for a range is a mean over photon energy. The dip is the lowest clear local minimum from 390 to 750 nm, and its place is only rough.", "The lowest plasmon is taken as the first energy at which ε₁ rises through zero with an ε₂ under 2, or under 5 if that zero is sharp. The strongest peak of energy loss can lie far higher. Over 8 eV ε₁ often grazes zero, so the plasmon can be many eV wide, and another zero could have counted. Its energy hasn't been tested against measurement."], "values": {"unscreened_plasma_energy_of_free_electrons_eV": 4.43, "least_unscreened_plasma_energy_over_polarisations_eV": 4.31, "polarisation_of_plasmon_and_onset": "none, as they are those of the mean ε", "lowest_plasmon_eV": 19.19, "interband_onset_eV": null, "reflectance_percent": {"450 nm": 50, "550 nm": 53, "633 nm": 48, "650 nm": 48}, "permittivity_at_633_nm": {"ε1": 7.8, "ε2": 19}, "dip_in_reflectance": {"wavelength_nm": 750, "reflectance_percent": 45}, "interband_ε2": {"0.5 eV": 64, "0.75 eV": 41, "1 eV": 19, "1.25 eV": 19, "1.5 eV": 16, "2 eV": 18, "3 eV": 19, "5 eV": 8.6}, "colour_CIELAB": {"L*": 77, "a*": -4, "b*": 1, "C*": 4}, "sunlight_absorbed_by_an_opaque_piece_percent": 45, "daylight_through_a_10_nm_film_percent": 21, "width_of_hyperbolic_range_eV": 0.0, "absorption_of_a_small_sphere_in_water_um2_per_um3": {"400 to 700 nm": 11, "700 to 1350 nm": 6.9}, "mean_interband_ε2_from_800_to_2500_nm": 29}, "structure": {"cell": {"a": 3.959, "c": 11.177}, "sites": [["Y", "2a", 0, 0, 0], ["W", "4d", 0, 0.5, 0.25], ["Si", "4e", 0, 0, 0.3929]], "relaxed_in": "r²SCAN", "starting_structure": "a calculated one from the Open Quantum Materials Database"}, "ground_state": {"method": "r²SCAN", "program": "dft", "energy_above_hull_meV_per_atom": 89, "magnetic_order": "none"}, "notes_on_the_results": {"notes": ["The free electrons' plasma energy is 4.43 eV (4.5 across c and 4.3 along c). The mean ε₁ first rises through zero at 1.39 eV, but with an ε₂ of 18 that is too damped to count as a plasmon. The lowest zero that is sharp, or has little loss, is the plasmon at 19.19 eV.", "Up to 8 eV, the mean ε₂ of the transitions between bands has a local peak of 24 at 2.3 eV. It is already over 1 at 0.3 eV, the lowest energy that is looked at, so no onset is given. A clear window, in which it stays under 1 just above the plasmon, is looked for only where the plasmon lies under 5 eV.", "At 633 nm, depending on the polarisation, it reflects 46% across c and 52% along c, a contrast of 6 points.", "Between 0.5 and 5 eV, a small sphere of it in water absorbs with its most prominent peak at 1.50 eV, where its cross-section for each volume is 8.8 μm² per μm³ and ε is 2.4 + 15i for the polarisation that absorbs most. By 5 eV that cross-section has risen further, to 53. The sphere's plasmon needs ε₁ near −3.5 and a small ε₂.", "From 4.09 eV to 5.99 eV, ε₁ is negative for one polarisation and positive for another, and that is the widest of several such stretches. But to count as hyperbolic it has to be larger in size than ε₂ in both, and no such range is 0.05 eV wide. Within that stretch it comes nearest at 5.60 eV, where ε is −2.5 + 8.5i across c and 3.2 + 9.2i along c."]}, "run_times": {"this_property": ["r²SCAN single point with independent-particle optics (5 atoms, 800 k-points, 400-point k-mesh for the optics, 68 bands, k·p interpolation between the k-points): 24 s on 4 vCPUs (AMD EPYC)."]}}